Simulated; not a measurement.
{"formula": "SrI2", "space_group": "Pnma", "property": "lattice thermal conductivity", "of": {"temperature_K": 300}, "method": {"name": "the phonons' Boltzmann equation with three-phonon, four-phonon and isotope scattering, and wave-like tunnelling between branches, on forces from r²SCAN+rVV10", "program": "The DFT code, phono3py 4.13 and FourPhonon 1.3, with our own scripts for the force constants", "known_error": "In our test of r²SCAN near 300 K on 44 crystals that are bonded in three dimensions, it lay typically 13% above single crystals' measured values and 50% above polycrystals', and one in ten was off by a factor of 2."}, "notes": ["The conductivity is a mean over directions, for the perfect lattice as it is at 0 K, whether or not that survives to this temperature.", "The force constants were fitted to the forces in 118 randomly displaced supercells, with Born charges found by perturbation theory with r²SCAN.", "The strongest bonds set the cubic forces' share, which says little of a loosely held atom.", "The carriers' medians are weighted by the heat that each mode carries, and that of the free path needn't be the product of the other two. These medians follow whichever modes still carry the heat, so more scattering can raise them.", "Branches are counted from the lowest at each wavevector.", "The phonons' mesh has 675 wavevectors, and a listed mode's share of the heat is that of all its equivalent wavevectors together. The modes nearest Γ also stand for the longer waves that the mesh misses, so their shares, and those of the lowest frequencies, depend on the mesh.", "Tunnelling between branches is in the conductivity, and is left out of the shares of the heat and of the medians.", "An element's sites are numbered in the order in which the structure lists them.", "Wavevectors q are in the reciprocal axes of the conventional cell.", "The values leave out spin–orbit coupling.", "The remaining notes are on the crystal's structure and ground state.", "The gap of a halide in r²SCAN+rVV10 is typically 25 to 35% too narrow, by our tests.", "With spin–orbit coupling a gap in r²SCAN+rVV10 is usually too narrow, so it needn't be nearer the real one than the gap without."], "values": {"conductivity_W_per_m_K": 0.98, "conductivity_by_axis_W_per_m_K": {"a": 0.86, "b": 1.0, "c": 1.1}, "isotopically_pure_conductivity_W_per_m_K": 0.98, "conductivity_in_100_nm_grains_W_per_m_K": 0.72, "conductivity_by_axis_within_one_100_nm_grain_W_per_m_K": {"a": 0.64, "b": 0.77, "c": 0.77}, "frequency_below_which_heat_is_carried_in_100_nm_grains_cm-1": {"50%": 29, "90%": 76}, "percent_of_heat_by_the_lowest_three_branches_in_100_nm_grains": 60, "lattice_thermal_diffusivity_mm2_per_s": 1.0, "isochoric_heat_capacity_MJ_per_m3_K": 0.97, "heat_carriers": {"median_free_path_nm": 23, "median_speed_km_per_s": 1.4, "median_lifetime_ps": 14, "percent_of_heat_capacity_that_carries_half_the_heat": 1.2}, "frequency_below_which_heat_is_carried_cm-1": {"50%": 22, "90%": 62}, "percent_of_heat_by_frequency_cm-1": {"0 to 10": 12, "10 to 20": 32, "20 to 30": 20, "30 to 40": 15, "40 to 50": 7, "50 to 60": 3, "60 to 70": 2, "70 to 80": 2, "80 to 90": 3, "over 90": 4}, "percent_of_heat_by_branch": {"1": 23, "2": 24, "3": 24, "4": 5, "5": 5, "6": 2, "7 to 36": 17}, "modes_that_carry_the_most_heat": [{"branch": 3, "at": "q = (0, 0, 1/9)", "equivalent_wavevectors": 2, "frequency_cm-1": 13, "speed_km_per_s": 3.0, "lifetime_ps": 93, "percent_of_heat": 3.7}, {"branch": 3, "at": "q = (0, 1/15, 0)", "equivalent_wavevectors": 2, "frequency_cm-1": 11, "speed_km_per_s": 2.3, "lifetime_ps": 97, "percent_of_heat": 2.4}, {"branch": 1, "at": "q = (0, 1/15, 1/9)", "equivalent_wavevectors": 4, "frequency_cm-1": 9, "speed_km_per_s": 1.4, "lifetime_ps": 130, "percent_of_heat": 2.1}, {"branch": 2, "at": "q = (1/5, 1/15, 1/9)", "equivalent_wavevectors": 8, "frequency_cm-1": 13, "speed_km_per_s": 1.7, "lifetime_ps": 49, "percent_of_heat": 2.1}, {"branch": 3, "at": "q = (0, 1/15, 1/9)", "equivalent_wavevectors": 4, "frequency_cm-1": 16, "speed_km_per_s": 2.6, "lifetime_ps": 37, "percent_of_heat": 2.1}, {"branch": 2, "at": "q = (0, 1/15, 0)", "equivalent_wavevectors": 2, "frequency_cm-1": 7, "speed_km_per_s": 1.6, "lifetime_ps": 140, "percent_of_heat": 1.7}, {"branch": 2, "at": "q = (1/5, 0, 0)", "equivalent_wavevectors": 2, "frequency_cm-1": 9, "speed_km_per_s": 1.6, "lifetime_ps": 110, "percent_of_heat": 1.7}, {"branch": 3, "at": "q = (1/5, 0, 1/9)", "equivalent_wavevectors": 4, "frequency_cm-1": 19, "speed_km_per_s": 2.6, "lifetime_ps": 26, "percent_of_heat": 1.6}], "heat_capacity_weighted_anharmonic_linewidth_percent_of_frequency": 3.5, "cubic_forces_at_classical_thermal_displacements_percent_of_harmonic": 25, "four_phonon_percent_of_heat_carrying_phonons_scattering": 8, "tunnelling_percent_of_conductivity": 8}, "structure": {"cell": {"a": 12.339, "b": 4.886, "c": 8.42}, "sites": [["Sr", "4c", 0.1712, 0.25, 0.13], ["I", "4c", 0.3808, 0.25, 0.8816], ["I", "4c", 0.3931, 0.25, 0.3726]], "relaxed_in": "r²SCAN+rVV10", "starting_structure": "a measured one from the Crystallography Open Database"}, "ground_state": {"method": "r²SCAN+rVV10", "program": "dft", "energy_above_hull_meV_per_atom": 0, "magnetic_order": "none"}, "notes_on_the_results": {"notes": ["The conductivity would be 8% higher without four-phonon scattering, and 1% lower in the relaxation-time approximation.", "Our own correction for the longest sound waves, which phono3py's mesh samples poorly, gives 11% of the conductivity.", "The grains' walls are taken to scatter every phonon. The conductivity in grains includes 0.08 W/(m K) of tunnelling, which was calculated again with the walls' scattering added to the modes' widths. The values by axis within one grain include tunnelling.", "Tunnelling isn't calculated again for the mean values without four-phonon scattering and with one isotope of each element, but is held at 0.08 W/(m K).", "By the fitted force constants, the lowest optical mode at Γ is 32 cm⁻¹, moving the atoms mostly along c, with 71% of its kinetic energy on I (42% on I1 and 29% on I2) and 29% on Sr; and the lowest mode of the waves that double the cell, at q = (1/2, 0, 0), is 19 cm⁻¹, moving the atoms mostly along c, with 75% of its kinetic energy on I (39% on I1 and 36% on I2) and 25% on Sr. Under 40 cm⁻¹ the fit can be off by tens of cm⁻¹, and can hide a weak instability. A mode can be low because its atoms are heavy, so these shares needn't show which atom is held most loosely.", "A separate calculation of its harmonic spectrum, by frozen waves, found no imaginary mode at its own wavevectors."]}, "run_times": {"this_property": ["Drawing of randomly displaced supercells: 1 s on 4 vCPUs (AMD EPYC).", "r²SCAN+rVV10 single point, 92 runs: from 7 s (60 atoms, 1 k-point) to 31 s (36 atoms, 2×2×2 k-mesh) on 16 vCPUs (AMD EPYC), summing to 20 min.", "r²SCAN+rVV10 single point, 30 runs: from 12 s (36 atoms, 2 k-points) to 23 s (36 atoms, 3 k-points) on 4 vCPUs (AMD EPYC), summing to 8.6 min.", "r²SCAN DFPT permittivity and Born charges with their ground state (12 atoms, 24 k-points, further k-points of its own for the field's response): 31 s on 16 vCPUs (AMD EPYC).", "phono3py and FourPhonon, phonon Boltzmann transport with three-phonon scattering and randomly sampled four-phonon processes, after a fit of force constants to given forces (12 atoms, 675 three-phonon q-points): 2.9 min on 16 vCPUs (AMD EPYC).", "Together these used 6.8 vCPU-hours."]}}